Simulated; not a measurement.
{"formula": "SrBiO2(NO3)", "space_group": "Cm", "property": "band gap", "method": {"name": "HSE06, without phonons or spin–orbit coupling, but for the values that name the coupling", "program": "dft", "known_error": "In our tests on 150 semiconductors to which it gave 1 to 4 eV, HSE06 missed the measured gap by 0.3 eV on average, and was up to about 1 eV too narrow in ionic ones."}, "notes": ["HSE06's band edges were sought on its k-mesh, at points where the ground state's bands lie at or near their edges, and where its own levels pointed to a narrower gap. So a place that symmetry doesn't fix is usually taken from those bands, and is only rough.", "The change that spin–orbit coupling makes to the gap is from HSE06 made self-consistent with it.", "Coordinates of k are in the reciprocal axes of the conventional cell."], "caution": "The crystal's structure or ground state is in some doubt; see the notes after the results.", "structure": {"cell": {"a": 5.688, "b": 14.468, "c": 5.83, "beta": 90.49}, "sites": [["Sr", "4b", 0, 0.1569, 0], ["Bi", "4b", -0.0013, 0.3187, 0.4971], ["N", "2a", 0.479, 0, 0.0293], ["N", "2a", 0.9817, 0, 0.5257], ["O", "2a", 0.0501, 0, 0.7326], ["O", "2a", 0.2827, 0, 0.1253], ["O", "4b", 0.0749, 0.4246, 0.9819], ["O", "4b", 0.2475, 0.2484, 0.7278], ["O", "4b", 0.2476, 0.2493, 0.2672], ["O", "4b", 0.4475, 0.4249, 0.4265]], "relaxed_in": "r²SCAN", "starting_structure": "a calculated one from the Alexandria database"}, "values": {"band_gap_eV": 3.27, "gap_type": "indirect", "valence_top_at": "zone-boundary point k = (0, 0, 0.5)", "conduction_bottom_at": "Γ", "least_direct_gap_eV": 3.52, "least_direct_gap_at": "near k = (0, 0, 0.3)", "band_gap_with_spin_orbit_eV": 3.27, "least_direct_gap_with_spin_orbit_eV": 3.51}, "ground_state": {"method": "r²SCAN", "program": "dft", "energy_above_hull_meV_per_atom": 0, "band_gap_eV": 2.37, "band_gap_with_spin_orbit_eV": 2.39, "magnetic_order": "none"}, "notes_on_the_results": {"notes": ["The remaining notes are on the crystal's structure and ground state.", "Learned potentials relaxed some other structures of this formula and put them higher, and DFT didn't calculate them, so one may still be lower."]}, "run_times": {"this_property": ["HSE06 single point with band energies, 2 runs (16 atoms): 19 s (20 k-points, bands at 2 k-points) and 44 s (36 k-points, bands at 5 k-points) on 16 vCPUs (AMD EPYC).", "HSE06+SOC single point with band energies (16 atoms, 20 k-points, bands at 2 k-points): 2.4 min on 16 vCPUs (AMD EPYC).", "Together these used 55 vCPU-minutes."]}}